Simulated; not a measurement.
{"formula": "NiMn2V3(PO4)6", "space_group": "R3", "property": "Bader charges", "method": {"name": "r²SCAN+U (U = 2.4 eV on Ni, 1.7 eV on Mn and 1 eV on V), with Bader's analysis of the density", "program": "our DFT code", "known_error": "In our tests on over 100 crystals, our DFT code's and VASP's mean charges of an element differed by 0.01 e in the median, and by about 0.3 e at most, in perchlorates, where our DFT code's match a calculation with all the electrons."}, "notes": ["Sites are numbered by element in the order of the structure's list, and are given only where an element's atoms differ by 0.05 e or more.", "A Bader charge is not an oxidation state: in a salt it's usually smaller, and in an alloy it also counts how the atoms share the space.", "Our own script averages the atoms' charges, and gives any maximum of the density on a bond between two like atoms of a non-metal or metalloid to those atoms.", "The remaining notes are on the crystal's structure and ground state.", "In our tests on oxides, the gap in r²SCAN with a U missed measured ones by 0.5 eV on average, and was about as often too wide as too narrow.", "r²SCAN+U can choose the wrong magnetic order, or give one to a crystal that really has none."], "values": {"mean_charges_e": {"Ni": 1.48, "Mn": 1.64, "V": 2.32, "P": 3.9, "O": -1.46}, "charges_of_unlike_sites_e": {"O1": -1.42, "O2": -1.4, "O3": -1.42, "O4": -1.47, "O5": -1.52, "O6": -1.52, "O7": -1.47, "O8": -1.48}, "mean_basin_volumes_Å3": {"Ni": 8.5, "Mn": 11.4, "V": 6.8, "P": 2.8, "O": 15.1}}, "structure": {"cell": {"a": 8.523, "c": 20.714}, "sites": [["Ni", "3a", 0, 0, 0.0017], ["Mn", "3a", 0, 0, 0.1404], ["Mn", "3a", 0, 0, 0.6419], ["V", "3a", 0, 0, 0.2862], ["V", "3a", 0, 0, 0.4979], ["V", "3a", 0, 0, 0.7888], ["P", "9b", 0.0005, 0.2924, 0.8948], ["P", "9b", 0.0034, 0.7113, 0.3934], ["O", "9b", 0.0057, 0.8121, 0.3314], ["O", "9b", 0.0042, 0.1918, 0.8328], ["O", "9b", 0.0229, 0.8257, 0.4531], ["O", "9b", 0.0044, 0.1766, 0.5601], ["O", "9b", 0.0321, 0.8347, 0.0688], ["O", "9b", 0.1388, 0.4573, 0.6224], ["O", "9b", 0.1749, 0.4813, 0.889], ["O", "9b", 0.1722, 0.6884, 0.3887]], "relaxed_in": "r²SCAN+U (U = 2.4 eV on Ni, 1.7 eV on Mn and 1 eV on V)", "starting_structure": "a calculated one from the Materials Project"}, "ground_state": {"method": "r²SCAN+U", "program": "our DFT code", "energy_above_hull_meV_per_atom": 22, "magnetic_order": "ferrimagnetic"}, "run_times": {"this_property": ["Our DFT code, r²SCAN+U single point with Bader charges (36 atoms, 128 k-points, spin-polarised): 2.0 min on 16 vCPUs (AMD EPYC)."]}}